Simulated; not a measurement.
{"formula": "Ba2AgAu3Ga4", "space_group": "P-4m2", "property": "Bader charges", "method": {"name": "r²SCAN, with Bader's analysis of the density", "program": "our DFT code", "known_error": "In our tests on over 100 crystals, our DFT code's and VASP's mean charges of an element differed by 0.01 e in the median, and by about 0.3 e at most, in perchlorates, where our DFT code's match a calculation with all the electrons."}, "notes": ["Sites are numbered by element in the order of the structure's list, and are given only where an element's atoms differ by 0.05 e or more.", "A Bader charge is not an oxidation state: in a salt it's usually smaller, and in an alloy it also counts how the atoms share the space.", "Our own script averages the atoms' charges, and gives any maximum of the density on a bond between two like atoms of a non-metal or metalloid to those atoms.", "Electrons between the atoms, as in an electride, count as an atom's unless the density has a maximum there.", "The values leave out spin–orbit coupling."], "values": {"mean_charges_e": {"Ba": 1.3, "Ag": -0.41, "Au": -1.07, "Ga": 0.25}, "charges_of_unlike_sites_e": {"Au1": -0.92, "Au2": -1.15, "Ga1": 0.3, "Ga2": 0.3, "Ga3": 0.21}, "mean_basin_volumes_Å3": {"Ba": 25.6, "Ag": 22.6, "Au": 27.7, "Ga": 18.0}}, "structure": {"cell": {"a": 4.675, "c": 10.474}, "sites": [["Ba", "2g", 0, 0.5, 0.2528], ["Ag", "1a", 0, 0, 0], ["Au", "1b", 0.5, 0.5, 0], ["Au", "2g", 0, 0.5, 0.6242], ["Ga", "1c", 0.5, 0.5, 0.5], ["Ga", "1d", 0, 0, 0.5], ["Ga", "2g", 0, 0.5, 0.8784]], "relaxed_in": "r²SCAN", "starting_structure": "a calculated one from the Alexandria database"}, "ground_state": {"method": "r²SCAN", "program": "our DFT code", "energy_above_hull_meV_per_atom": 19, "magnetic_order": "none"}, "run_times": {"this_property": ["Our DFT code, r²SCAN single point with Bader charges (10 atoms, 384 k-points): 50 s on 4 vCPUs (AMD EPYC)."]}}